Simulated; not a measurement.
{"material": "amorphous Hf₉₂Si₈ oxide", "family": "amorphous high-κ oxides", "design": {"base": "Hf", "second": "Si", "second_percent": 8, "third": null, "third_percent": 0, "fourth": null, "fourth_percent": 0, "nitrogen": 0}, "nominal_atomic_percent": {"Hf": 30.67, "O": 66.67, "Si": 2.67}, "method": "One cell of this glass, which learned potentials quenched from the melt and DFT then relaxed. One cell's values scatter about the glass's. Springs kept the hot anions from pairing. So fast a quench leaves more disorder than a real glass has, and the composition may really crystallise or unmix. VASP then calculated the cells in r²SCAN+rVV10 at one k-point, without spin. A cell counts as relaxed if no force is over 0.15 eV/Å. A learned potential proposes how the ions follow a strain or a field, and directions in which it slides are pinned. That can leave one cell's modulus a fifth too high. The moduli are Voigt's averages, an upper bound. Neighbours are counted within 1.32 times the cation's usual distance to its three nearest anions, and their means are over the cations. The mean bond length averages each kind of bond's median. The formation energy is from the elements' crystals and molecules, whose runs had their own cutoff and k-meshes, with no correction. The electrons' responses are plain r²SCAN's. The spectrum is of independent electrons on a finer mesh, with the empty bands raised by HSE06's shift. Tauc's line is fitted where α is 30,000 to 200,000 per cm, and no gap is given where it ends well below the cells' lowest transitions. The index is at 633 nm, from ε∞ in a finite field, with that spectrum's dispersion.", "check_against_measurements": {"summary": "Against measurements on dense films and bulk glasses of oxides and oxynitrides, this method's mean error, and its root-mean-square error in a change, were: density 1% low and 5% (45 cases); Young's modulus 18% low and 21% (29 cases); index 1% high and 3% (34 cases); dielectric constant κ 3% low and 37% (76 cases); Tauc gap 13% low and 23% (31 cases, and 1 with no value). Over amorphous materials of all sorts, they were 1% high and 2% for 50 bond lengths, and 1% high and 13% for 53 coordination numbers. No formation energy or thermal conductivity was compared.", "properties": {"density": {"bar": "met", "least_change_taken_as_resolved": "12%"}, "Young's modulus": {"bar": "missed, with an error in a change of 21% (23% among films), against a bar of 11% and 64% for predicting no change", "least_change_taken_as_resolved": "26%"}, "refractive index": {"bar": "missed, with an error in a change of 4.1% among films, against a bar of 3.5% and 19% for predicting no change", "least_change_taken_as_resolved": "7%"}, "dielectric constant κ": {"bar": "missed, with an error in a change of 37% (45% among films), against a bar of 15% and 90% for predicting no change", "least_change_taken_as_resolved": "57%"}, "Tauc gap": {"bar": "missed, with an error in a change of 23%, against a bar of 9% and 39% for predicting no change", "least_change_taken_as_resolved": "26%"}, "mean bond length": {"bar": "missed, with an error in a change of 2.7% among films, against a bar of 2% and 22% for predicting no change", "least_change_taken_as_resolved": "4%"}, "mean coordination number": {"bar": "missed, with an error in a change of 13% (15% among films), against a bar of 10% and 69% for predicting no change", "least_change_taken_as_resolved": "17%"}}}, "atoms_in_the_cell": {"Hf": 31, "O": 68, "Si": 3}, "density_g_per_cm3": 8.947, "youngs_modulus_gpa": 139.52, "mean_coordination": 6.294, "mean_bond_length_angstrom": 2.086, "formation_energy_ev_per_atom": -3.666, "static_dielectric_constant": 20.068, "refractive_index": 2.051, "tauc_gap_ev": 5.437, "bulk_modulus_gpa": 140.776, "shear_modulus_gpa": 52.262, "electronic_dielectric_constant": 4.09, "hse06_gap_between_levels_at_gamma_ev": 5.479, "failures": [], "structure_from_the_learned_potential": {"cubic_cell_side_angstrom": 10.817, "positions_angstrom": {"Hf": [[7.603, 6.386, 10.767], [2.388, 1.67, 4.769], [2.928, 4.13, 7.571], [7.311, 3.336, 2.406], [7.623, 1.27, 8.561], [3.696, 0.942, 7.881], [5.782, 3.434, 9.942], [1.773, 5.346, 4.665], [5.606, 8.272, 1.805], [8.212, 6.747, 3.135], [2.839, 9.683, 10.132], [0.596, 6.02, 9.994], [3.435, 9.377, 4.665], [3.635, 4.554, 2.047], [4.215, 0.964, 1.618], [7.059, 8.72, 5.383], [0.689, 0.123, 2.417], [5.013, 3.486, 4.9], [10.619, 8.54, 4.711], [9.49, 3.465, 10.649], [9.304, 8.71, 8.102], [4.09, 6.155, 9.883], [10.606, 0.392, 9.943], [9.823, 0.714, 5.921], [2.01, 2.662, 10.627], [2.472, 7.824, 1.848], [6.063, 8.792, 8.858], [10.003, 8.391, 1.0], [8.122, 3.757, 5.7], [7.707, 10.768, 0.855], [6.509, 0.583, 3.919]], "O": [[2.578, 2.463, 8.646], [0.461, 6.744, 5.517], [5.692, 2.234, 0.883], [9.106, 6.498, 1.328], [5.592, 7.868, 10.54], [1.241, 9.413, 1.108], [10.804, 2.368, 9.493], [2.923, 3.701, 4.19], [10.57, 10.561, 4.161], [7.846, 7.591, 9.097], [7.636, 3.158, 9.154], [5.932, 10.464, 2.048], [0.833, 2.036, 3.266], [6.004, 5.418, 10.1], [2.621, 7.715, 10.108], [0.816, 1.567, 5.972], [7.591, 4.148, 0.632], [3.811, 9.484, 1.112], [9.38, 0.101, 8.204], [2.973, 2.619, 1.715], [8.044, 4.782, 3.76], [10.646, 6.892, 8.061], [8.671, 1.338, 10.465], [0.199, 4.499, 3.877], [4.718, 7.152, 8.092], [9.324, 5.076, 6.572], [8.358, 1.992, 6.781], [3.465, 0.934, 10.568], [4.258, 9.901, 8.646], [3.115, 0.123, 6.042], [0.75, 4.252, 0.185], [5.405, 9.945, 4.909], [4.596, 4.375, 8.502], [10.291, 9.456, 6.463], [5.805, 7.216, 5.773], [7.379, 9.297, 7.341], [6.634, 6.491, 1.816], [3.735, 4.193, 0.027], [0.743, 6.986, 0.884], [7.887, 8.738, 0.84], [10.208, 9.011, 9.83], [8.723, 7.581, 5.145], [3.263, 7.97, 6.03], [5.361, 4.237, 2.976], [2.611, 0.151, 3.287], [6.797, 2.53, 4.457], [2.376, 5.967, 2.914], [9.454, 2.482, 4.555], [6.291, 4.303, 6.136], [5.529, 1.671, 8.435], [3.715, 2.564, 6.319], [7.727, 1.333, 2.409], [9.752, 10.48, 1.245], [3.705, 5.457, 6.013], [1.633, 8.549, 3.725], [1.538, 10.718, 9.03], [7.995, 10.631, 5.024], [0.898, 1.234, 0.711], [1.107, 4.736, 6.703], [9.464, 5.331, 9.894], [6.968, 8.363, 3.379], [3.97, 6.484, 1.146], [4.145, 8.15, 3.195], [4.632, 1.59, 3.777], [9.563, 3.215, 1.976], [9.798, 8.178, 2.968], [2.252, 5.424, 9.008], [6.851, 10.464, 9.777]], "Si": [[4.408, 6.918, 6.49], [10.411, 3.09, 3.382], [10.693, 5.849, 6.794]]}}, "structure_relaxed_by_dft": {"cubic_cell_side_angstrom": 10.756, "positions_angstrom": {"Hf": [[7.528, 6.223, 10.668], [2.412, 1.661, 4.682], [2.832, 4.053, 7.492], [7.258, 3.357, 2.405], [7.54, 1.268, 8.505], [3.527, 0.84, 7.793], [5.541, 3.263, 9.776], [1.796, 5.386, 4.641], [5.641, 8.239, 1.76], [8.183, 6.721, 3.107], [2.788, 9.603, 10.069], [0.601, 5.998, 9.955], [3.427, 9.278, 4.592], [3.599, 4.505, 2.045], [4.18, 0.911, 1.637], [7.025, 8.682, 5.369], [0.694, 0.108, 2.386], [4.973, 3.502, 4.912], [10.559, 8.538, 4.678], [9.506, 3.445, 10.663], [9.265, 8.666, 8.052], [4.077, 6.068, 9.783], [10.561, 0.425, 9.853], [9.809, 0.754, 5.925], [2.005, 2.658, 10.576], [2.479, 7.76, 1.776], [6.037, 8.745, 8.837], [9.887, 8.37, 0.965], [8.072, 3.77, 5.698], [7.652, 0.037, 0.875], [6.479, 0.611, 3.944]], "O": [[2.599, 2.437, 8.625], [0.464, 6.753, 5.483], [5.69, 2.19, 0.874], [9.04, 6.505, 1.27], [5.612, 7.702, 10.458], [1.279, 9.409, 1.003], [0.047, 2.396, 9.408], [2.906, 3.71, 4.154], [10.527, 10.549, 4.153], [7.843, 7.539, 9.073], [7.451, 3.111, 9.156], [5.897, 10.424, 2.087], [0.861, 2.012, 3.264], [5.925, 5.221, 10.101], [2.574, 7.628, 10.055], [0.87, 1.601, 5.974], [7.704, 4.187, 0.703], [3.862, 9.371, 1.036], [9.325, 0.126, 8.152], [2.962, 2.571, 1.745], [8.017, 4.776, 3.764], [10.614, 6.895, 8.027], [8.669, 1.364, 10.393], [0.231, 4.498, 3.872], [4.692, 7.107, 8.033], [9.236, 5.121, 6.559], [8.313, 2.016, 6.775], [3.418, 0.9, 10.543], [4.223, 9.806, 8.591], [3.041, 0.057, 5.95], [0.756, 4.247, 0.267], [5.373, 9.894, 4.908], [4.514, 4.399, 8.383], [10.275, 9.433, 6.447], [5.777, 7.162, 5.716], [7.327, 9.257, 7.331], [6.61, 6.433, 1.807], [3.68, 4.082, 0.005], [0.711, 6.982, 0.9], [7.771, 8.768, 0.893], [10.183, 9.014, 9.764], [8.703, 7.567, 5.134], [3.203, 7.846, 5.943], [5.327, 4.224, 2.973], [2.661, 0.125, 3.185], [6.761, 2.551, 4.472], [2.366, 5.956, 2.877], [9.431, 2.485, 4.587], [6.25, 4.317, 6.154], [5.417, 1.599, 8.345], [3.674, 2.513, 6.273], [7.692, 1.363, 2.443], [9.688, 10.442, 1.26], [3.699, 5.376, 5.956], [1.613, 8.542, 3.635], [1.592, 10.726, 8.888], [7.962, 10.585, 5.037], [0.849, 1.262, 0.714], [1.072, 4.733, 6.658], [9.441, 5.268, 9.802], [6.937, 8.315, 3.379], [3.923, 6.376, 1.092], [4.154, 8.079, 3.139], [4.587, 1.599, 3.817], [9.549, 3.157, 2.011], [9.736, 8.169, 2.935], [2.21, 5.338, 8.965], [6.79, 10.423, 9.754]], "Si": [[4.389, 6.843, 6.437], [10.387, 3.077, 3.406], [10.623, 5.862, 6.75]]}}, "run_times": ["melt and quench on the learned potential PET-MAD-S 1.6 (with VASP's single points, to correct its pressure), 6 runs (99 to 102 atoms): 3,833 to 7,954 s each on 4 vCPUs (AMD EPYC, Intel Xeon).", "r²SCAN+rVV10 relaxation in VASP, 6 runs (99 to 102 atoms): 247 to 1,957 s each on 16 vCPUs (AMD EPYC, Intel Xeon).", "r²SCAN response to a field in VASP, 4 runs (99 to 102 atoms): 782 to 1,871 s each on 16 vCPUs (AMD EPYC, Intel Xeon).", "r²SCAN+rVV10 force constants in VASP, 4 runs (99 to 102 atoms): 548 to 864 s each on 16 vCPUs (AMD EPYC, Intel Xeon).", "r²SCAN+rVV10 elastic constants in VASP, 6 runs (99 to 102 atoms): 797 to 1,305 s each on 16 vCPUs (AMD EPYC, Intel Xeon).", "HSE06 levels in VASP, 4 runs (99 to 102 atoms): 162 to 339 s each on 16 vCPUs (AMD EPYC, Intel Xeon).", "r²SCAN optical spectrum in VASP, 4 runs (99 to 102 atoms): 658 to 881 s each on 16 vCPUs (AMD EPYC, Intel Xeon)."]}